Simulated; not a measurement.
{"formula": "BaTiS3", "space_group": "P6_3/mmc", "property": "electric field gradients and quadrupole couplings", "method": {"name": "r²SCAN", "program": "dft", "known_error": "In our tests on 74 crystals, 83 quadrupole couplings of various elements lay typically 10% from the measured ones, and within 25% four times in five, though small ones can be far off."}, "notes": ["The gradients are for atoms at rest. Vzz is the tensor's principal value of largest size. A coupling is the size of eQVzz/h, for the isotope's tabulated quadrupole moment Q (Stone, IAEA, INDC(NDS)-0833, 2021).", "The remaining notes are on the crystal's structure and ground state.", "A real form can lie above another if it is made at high pressure or temperature. DFT can also misrank two forms, as r²SCAN puts rutile above anatase, and hcp Co above bcc."], "caution": "Some of these results are doubtful; see the notes after them.", "structure": {"cell": {"a": 6.78, "c": 5.844}, "sites": [["Ba", "2c", "1/3", "2/3", 0.25], ["Ti", "2a", 0, 0, 0], ["S", "6h", 0.8351, 0.6702, 0.25]], "relaxed_in": "r²SCAN", "starting_structure": "a calculated one from the Materials Project"}, "values": {"sites": {"Ba": {"Vzz_1e21_V_per_m2": 5.64, "asymmetry": 0.0, "isotope": "137Ba", "quadrupole_coupling_size_MHz": 32.2, "highest_NQR_line_MHz": 16.1}, "Ti": {"Vzz_1e21_V_per_m2": -2.2, "asymmetry": 0.0, "Vzz_axis": "along c", "isotope": "49Ti", "quadrupole_coupling_size_MHz": 13.2, "highest_NQR_line_MHz": 2.82}, "S": {"Vzz_1e21_V_per_m2": -3.11, "asymmetry": 0.07, "isotope": "33S", "quadrupole_coupling_size_MHz": 5.21, "highest_NQR_line_MHz": 2.61}}}, "ground_state": {"method": "r²SCAN", "program": "dft", "energy_above_hull_meV_per_atom": 13, "magnetic_order": "none"}, "notes_on_the_results": {"notes": ["At Ba and S, a coarser mesh of k-points may change the gradient by up to a quarter, or by 0.04 × 10²¹ V/m² where it is small.", "The remaining notes are on the crystal's structure and ground state.", "The crystal lies 13 meV per atom above another structure of this formula, one from Alexandria in space group Cc.", "The ground state's bands, in r²SCAN, touch or overlap only slightly, and that functional can close a real gap."]}, "run_times": {"this_property": ["r²SCAN single point with electric field gradients, 2 runs (10 atoms): 7 s (2,016 k-points) and 8 s (1,100 k-points) on 16 vCPUs (AMD EPYC)."]}}